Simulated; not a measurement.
{"formula": "Cs3KHg2F9", "space_group": "P-3m1", "property": "magnetic ordering temperature, exchange couplings and magnons", "method": {"name": "r²SCAN linear response, with a classical Monte Carlo", "program": "The DFT code and UppASD 6.0.2"}, "notes": ["These values belong to the calculated collinear order, which may well not be the real one, and another order would have others.", "The spins are turned slightly, with all the electrons free to relax, and the energy is mapped on E = −Σ J e·e over pairs of unit vectors, so a positive J favours parallel spins.", "The Curie–Weiss temperature is much rougher than an ordering temperature, and can have the wrong sign where couplings compete.", "A coupling's neighbours are the number of such pairs that an atom of its first site has, on average.", "An element's sites are numbered as they come in the structure.", "The values leave out spin–orbit coupling.", "The remaining notes are on the crystal's structure and ground state.", "Without a U, r²SCAN can turn an insulating oxide or halide with moments into a metal.", "r²SCAN can give a metal moments that are too large, or that the real one lacks, and can choose the wrong order."], "caution": "Some of these results are doubtful; see the notes after them.", "structure": {"cell": {"a": 6.551, "c": 8.056}, "sites": [["Cs", "1a", 0, 0, 0], ["Cs", "2d", "1/3", "2/3", 0.3452], ["K", "1b", 0, 0, 0.5], ["Hg", "2d", "1/3", "2/3", 0.8446], ["F", "3e", 0.5, 0, 0], ["F", "6i", 0.1753, 0.8247, 0.689]], "relaxed_in": "r²SCAN", "starting_structure": "a calculated one from the Alexandria database"}, "values": {"curie_temperature_K": 102, "mean_field_temperature_K": 278, "curie_weiss_temperature_K": 252, "model_keeps_the_order": true, "magnon_bandwidth_meV": 1150, "mean_spins_with_what_they_induce_μB": {"Hg": 0.34, "F1": 0.11}, "chief_couplings": [{"pair": "Hg–F1", "distance_Å": 2.27, "neighbours": 3, "J_meV": 20.6}, {"pair": "Hg–F1", "distance_Å": 5.16, "neighbours": 6, "J_meV": 0.32}, {"pair": "F1–F1", "distance_Å": 3.28, "neighbours": 4, "J_meV": 0.03}, {"pair": "Hg–Hg", "distance_Å": 4.54, "neighbours": 3, "J_meV": 11.5}, {"pair": "Hg–Hg", "distance_Å": 9.38, "neighbours": 3, "J_meV": 0.15}]}, "ground_state": {"method": "r²SCAN", "program": "dft", "energy_above_hull_meV_per_atom": 8, "magnetic_order": "ferromagnetic", "kind_of_order_is_decided_in_this_method": false}, "notes_on_the_results": {"notes": ["No d or f shell in it has a moment of over 0.25 μB, so the model takes the atoms with the largest moments for its spins. Such moments needn't act as rigid spins, so its temperatures may be far off.", "An oxide or a halide without a gap is often a false metal, whose couplings can be far from the real crystal's.", "In this calculation it is a metal.", "All of one atom's couplings add up to: Hg +98.0, F1 +42.2 meV. The model fades them out between 12 and 24 Å, and each sum is of the faded ones, though the chief couplings are given whole.", "In the model this order is stable against every small turn, so no spiral, canting or other order lies lower.", "In one direction its order has next to no stiffness, since its layers or chains are hardly coupled or since couplings cancel, and a lone layer or chain of such spins never quite orders. So the Monte Carlo's figure is only an estimate: the temperature at which the order spreads across the finite sample that was simulated, or across one of its layers. Whether and where the real crystal orders would depend on its anisotropy and on quantum fluctuations, which are left out.", "The magnons are from linear spin-wave theory without anisotropy, and the stiffness D of ħω = Dq² is 314 meV Å², the geometric mean of three principal values that run from 35 to 940. That is an exchange stiffness A of 0.42 pJ/m. But the long waves depend too much on distant couplings for that to be given as a value. The higher magnons would be broadened by the electrons' spin flips. The model holds these small moments at a fixed size, so its magnons may be far off.", "The response is on a k-mesh of 288 points, with a smearing of 0.1 eV.", "Moments this small change their size as they turn, which the model leaves out, so the temperatures may be wrong by a factor of two or more.", "A metal's distant couplings converge slowly. In our test on 142 metals of up to 16 atoms, by the force theorem, a k-mesh 1.5 times as fine, with the couplings faded out by 36 Å, changed the mean-field temperature by a median 1%. It changed those stiffnesses and magnon speeds that we would give as values by a median 3%, and one in ten by over 14%, and it reversed the order's stability against small turns in 9 of the metals.", "The remaining notes are on the crystal's structure and ground state.", "The magnetic order is undecided, since the lowest states are too close to rank with confidence.", "The Hg ions lie on a symmetry axis and, by a rough count from the net moment, may have their d level partly filled. Uniform strains that split it led to no clearly lower state, but no run started from a Jahn–Teller distortion that alternates from ion to ion. So r²SCAN could have missed a gap that needs such a distortion, or an order of the orbitals or charges.", "The ground state's Fermi level lies below a gap of about 2.8 eV, with 1 hole between them for every 15 atoms."]}, "run_times": {"this_property": ["r²SCAN single point (15 atoms, 4×4×4 k-mesh, spin-polarised, light settings): 14 s on 4 vCPUs (Intel Xeon).", "r²SCAN single point with exchange couplings (15 atoms, 288 k-points, spin-polarised): 6.5 min on 8 vCPUs (Intel Xeon).", "UppASD, classical Heisenberg Monte Carlo temperature scan with the model's ground state and spin waves (5 spins and 2,386 couplings per cell, supercells of some thousands of spins): 8.7 min on 2 vCPUs (AMD EPYC).", "Together these used 70 vCPU-minutes."]}}